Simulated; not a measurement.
{"formula": "Ti4InPN2", "space_group": "P-6m2", "property": "plasma frequency and Fermi velocity", "method": {"name": "r²SCAN", "program": "The DFT code and BoltzTraP2 26.3.1", "known_error": "In our tests on 28 metals, its plasma frequencies missed the measured ones by 13% in the median and were mostly too high, most of all in the magnets Fe and FeSn, at 1.7 and 2.6 times the measured."}, "notes": ["BoltzTraP2 interpolated the bands from 192 irreducible k-points. The sums over the Fermi surface are at 300 K, without spin–orbit coupling. The plasma frequency is Drude's, unscreened. All electrons are taken to have one mean free path λ, which isn't calculated. Correlations that make electrons heavier are left out."], "structure": {"cell": {"a": 3.113, "c": 12.626}, "sites": [["Ti", "2g", 0, 0, 0.3655], ["Ti", "2h", "1/3", "2/3", 0.1886], ["In", "1a", 0, 0, 0], ["P", "1d", "1/3", "2/3", 0.5], ["N", "2i", "2/3", "1/3", 0.2728]], "relaxed_in": "r²SCAN", "starting_structure": "a calculated one from the Open Quantum Materials Database"}, "values": {"plasma_frequency_eV": 2.73, "rms_fermi_velocity_1e5_m_per_s": 3.11, "resistivity_times_mean_free_path_1e-16_ohm_m2": 22.7, "lowest_plasma_frequency_eV": 2.6, "highest_plasma_frequency_eV": 2.98, "resistivity_times_mean_free_path_along_best_axis_1e-16_ohm_m2": 20.9, "resistivity_times_mean_free_path_along_worst_axis_1e-16_ohm_m2": 23.8}, "ground_state": {"method": "r²SCAN", "program": "dft", "energy_above_hull_meV_per_atom": 60, "magnetic_order": "none"}, "notes_on_the_results": {"notes": ["The plasma frequency is 2.60 eV in the ab plane and 2.98 along c, with a root mean square of 2.73. On their own k-mesh, these sums have 0.39 states per eV and atom at the Fermi level.", "The resistivity times λ is 23.8 × 10⁻¹⁶ Ω m² in the ab plane and 20.9 along c, with a harmonic mean of 22.7."]}, "run_times": {"this_property": ["r²SCAN single point with band energies, 2 runs (8 atoms, 676 k-points): 17 s (bands at 81 k-points) and 22 s (bands at 192 k-points) on 4 vCPUs (Intel Xeon).", "r²SCAN single point with band energies (8 atoms, 676 k-points, bands at 320 k-points): 12 s on 16 vCPUs (AMD EPYC).", "BoltzTraP2, band interpolation and Boltzmann transport, 2 runs (8 atoms, 8 bands): 5 s (81 irreducible k-points) and 5 s (192 irreducible k-points) on 4 vCPUs (AMD EPYC).", "Together these used 6.5 vCPU-minutes."]}}